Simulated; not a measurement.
{"formula": "La3Pd3Zn8", "space_group": "Immm", "property": "electric field gradients and quadrupole couplings", "method": {"name": "r²SCAN", "program": "our DFT code", "known_error": "In our tests on 74 crystals, 83 quadrupole couplings of various elements lay typically 10% from the measured ones, and within 25% four times in five, though small ones can be far off."}, "notes": ["The gradients are for atoms at rest. Vzz is the tensor's principal value of largest size. A coupling is the size of eQVzz/h, for the isotope's tabulated quadrupole moment Q (Stone, IAEA, INDC(NDS)-0833, 2021). A site's number counts its element's sites in the structure's order."], "caution": "Some of these results are doubtful; see the notes after them.", "structure": {"cell": {"a": 4.35, "b": 9.436, "c": 13.033}, "sites": [["La", "2a", 0, 0, 0], ["La", "4i", 0, 0, 0.3237], ["Pd", "2d", 0.5, 0, 0.5], ["Pd", "4h", 0, 0.2323, 0.5], ["Zn", "8l", 0, 0.2765, 0.1228], ["Zn", "8l", 0, 0.3572, 0.3214]], "relaxed_in": "r²SCAN", "starting_structure": "a calculated one from the Alexandria database"}, "values": {"sites": {"La1": {"Vzz_1e21_V_per_m2": -6.4, "asymmetry": 0.56, "Vzz_axis": "along b", "isotope": "139La", "quadrupole_coupling_size_MHz": 31.9, "highest_NQR_line_MHz": 6.61}, "La2": {"Vzz_1e21_V_per_m2": -8.52, "asymmetry": 0.03, "Vzz_axis": "along a", "isotope": "139La", "quadrupole_coupling_size_MHz": 42.4, "highest_NQR_line_MHz": 9.09}, "Pd1": {"Vzz_1e21_V_per_m2": -7.35, "asymmetry": 0.18, "isotope": "105Pd", "quadrupole_coupling_size_MHz": 117, "highest_NQR_line_MHz": 35.0}, "Pd2": {"Vzz_1e21_V_per_m2": 9.33, "asymmetry": 0.63, "isotope": "105Pd", "quadrupole_coupling_size_MHz": 149, "highest_NQR_line_MHz": 41.9}, "Zn1": {"Vzz_1e21_V_per_m2": 3.98, "asymmetry": 0.33, "isotope": "67Zn", "quadrupole_coupling_size_MHz": 11.7, "highest_NQR_line_MHz": 3.45}, "Zn2": {"Vzz_1e21_V_per_m2": -5.19, "asymmetry": 0.05, "isotope": "67Zn", "quadrupole_coupling_size_MHz": 15.3, "highest_NQR_line_MHz": 4.59}}}, "ground_state": {"method": "r²SCAN", "program": "our DFT code", "energy_above_hull_meV_per_atom": 34, "magnetic_order": "none"}, "notes_on_the_results": {"notes": ["The gradient at Pd1 and Pd2 is what is left of large parts that cancel. In our repeats of gradients over 0.3 × 10²¹ V/m² that passed our other checks, our DFT code's and VASP's sizes differed by over a quarter at 3 of 36 sites of Pd and 12 of 55 of Pt.", "At Pd1, Pd2, Zn1 and Zn2, a coarser mesh of k-points may change the gradient by up to a quarter, or by 0.04 × 10²¹ V/m² where it is small."]}, "run_times": {"this_property": ["Our DFT code, r²SCAN single point with electric field gradients, 2 runs (14 atoms): 15 s (324 k-points) and 16 s (675 k-points) on 16 vCPUs (AMD EPYC)."]}}